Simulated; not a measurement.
{"formula": "Sr(BF4)3", "space_group": "P6_3/m", "property": "orbital make-up of the electronic states", "method": {"name": "r²SCAN, with Löwdin's projections of the states", "program": "our DFT code", "known_error": "In our tests on 61 crystals, our DFT code and VASP agreed within 0.05 eV on a centre and 1 point on a share nine times in ten, but another choice of orbitals often changes a share by 10 to 60% of itself, and typically moves a centre by 0.1 eV, or by 0.3 for an early metal's d and 0.7 for a metal's p."}, "notes": ["Our DFT code projects the states on free atoms' orbitals, made orthogonal by Löwdin's method, and our own script averages over energy, so counts and shares are approximate.", "A shell's centre is the mean energy of the middle 80% of its filled states, over all its element's atoms, and its marks are the means around their 10% and 90% points. Its count includes its share of the bonds, so a formally empty shell has one too.", "What a shell has below the lowest energy that is counted, as in the 2s bands of N, O and F, is left out, so its count can be short.", "Energies are from the Fermi level, and states are counted down to −12 eV. A shell may have gaps between its marks, so its centre is a mean and needn't be a level. Weight in a distant band can pull a mark far out, and the centre too.", "Densities of states are of both spins, and are converged to about 5%, except beside narrow peaks and in dips. Those at the Fermi level are averaged over about 0.1 eV, so beside a steep edge they take in its tail.", "Most metals' empty p shells aren't projected on, so their neighbours' counts and shares take in part of that weight.", "The empty d shell of Sr is projected on for the shares, and not for the counts.", "The d shell of Sr is wide enough to take in part of the neighbours' states, so its weight at the Fermi level can be too high.", "The remaining notes are on the crystal's structure and ground state.", "Without a U, r²SCAN can turn an insulating oxide or halide with moments into a metal.", "r²SCAN can give a metal moments that are too large, or that the real one lacks, and can choose the wrong order."], "caution": "The crystal's structure or ground state is in some doubt; see the notes after the results.", "values": {"filled_shells": {"B 2p": {"electrons_per_atom": 0.8, "centre_eV": -4.28, "lower_mark_eV": -4.6, "upper_mark_eV": -3.3}, "F 2p": {"electrons_per_atom": 5.5, "centre_eV": -2.05, "lower_mark_eV": -4.9, "upper_mark_eV": -0.4}}, "states_at_the_fermi_level_per_eV_per_atom": 0.71, "mean_states_per_eV_per_atom_in_ranges_from_the_fermi_level": {"−1.5 to 0 eV": 1.26, "−0.3 to 0 eV": 0.88, "0 to 0.3 eV": 0.21, "0 to 1.5 eV": 0.042}, "shares_at_the_fermi_level_percent": {"F 2p": 100}, "states_at_the_fermi_level_per_eV_per_atom_of_its_element": {"Sr 4d": 0.008, "B 2p": 0.003, "F 2p": 0.94}}, "structure": {"cell": {"a": 9.129, "c": 6.111}, "sites": [["Sr", "2c", "1/3", "2/3", 0.25], ["B", "6h", 0.3926, 0.099, 0.25], ["F", "6h", 0.021, 0.4657, 0.25], ["F", "6h", 0.2182, 0.023, 0.25], ["F", "12i", 0.2016, 0.7457, 0.5629]], "relaxed_in": "r²SCAN", "starting_structure": "a calculated one from the Alexandria database"}, "ground_state": {"method": "r²SCAN", "program": "our DFT code", "energy_above_hull_meV_per_atom": 53, "magnetic_order": "ferromagnetic", "kind_of_order_is_decided_in_this_method": false}, "notes_on_the_results": {"notes": ["Within 1.5 eV of the Fermi level the density of states, per eV and atom and averaged over about 0.1 eV, is highest (1.99) at −0.40 eV. It stays above half of that from −0.68 to −0.18 eV. Within 1.5 eV of the Fermi level it is lowest (0.000) at the upper end of that range.", "The remaining notes are on the crystal's structure and ground state.", "The magnetic order is undecided, since a rougher run with opposed spins, which are slight within the atomic spheres, ended near or below parallel spins and wasn't followed up.", "The ground state's Fermi level lies less than 0.1 eV below a gap of about 9.5 eV, with 2 holes between them for every 32 atoms."]}, "run_times": {"this_property": ["Our DFT code, r²SCAN single point with density of states, 2 runs (32 atoms, 150 k-points, 891-point k-mesh for the density of states, spin-polarised): 88 to 91 s each on 16 vCPUs (AMD EPYC).", "Of these, the runs added for the analysis of the shells (methods run: r²SCAN) used 24 vCPU-minutes.", "Of these, the runs added for the analysis of the Fermi level (methods run: r²SCAN) used 23 vCPU-minutes.", "A calculation may also rest on runs that weren't added for it."]}}